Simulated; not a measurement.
{"material": "amorphous SiO₂/largely crystalline HfO₂ with an oxide layer of 50% Ba and 50% Sc", "family": "dipole layers between amorphous silica and largely crystalline hafnia", "design": {"dopant": "Sc", "codopant": "Ba", "share": 50}, "added_cations_1e14_per_cm2": {"Ba": 3.63, "Sc": 3.63}, "method": "Learned potentials made this structure. NEP89 quenched the two films, and PET-MAD relaxed them, and then, with every mass set to 25 u, melted the middle of the stack at 5000 K, held it at 3200 K for 4.5 ps, cooled it to 1400 K in 9 ps and then to 100 K, and relaxed it. r²SCAN at 500 eV (PAW, Γ point, dipole correction) then relaxed it for up to 12 steps, towards 0.12 eV/Å. Atoms tagged 0 stayed where the potentials put them, and those tagged 2 moved as one body. The undoped stacks' and crystalline oxides' values were calculated beforehand in the DFT code, with the same PAW files. A threshold shift is the vacuum step of a blank, which is the same stack with a layer of HfO₂, less this stack's.", "check_against_measurements": "This method missed its check: for six elements, differences between mean shifts were 0.32 V off, where 0.25 was allowed and predicting no change gives 0.44. That supports a large change's direction, and not its size. The other quantities are unchecked. No measured shift was compared for Ba. Measured with Sc alone, in other stacks: −0.05 V for a whole film of its oxide, with fixed charge taken out (Adachi et al., ECS Transactions 11(4), 157, 2007).", "limits": "There is no silicon channel, gate metal or fixed charge, and the layer was put at the interface by hand. The potentials have no explicit long-range electrostatics. PET-MAD's energies favour large dipoles more than r²SCAN's do, so it probably exaggerates differences between layers. The slab's free faces can set its gap. The melt's height is fixed by an assumed volume for each oxide, which the added thickness mostly repeats.", "note": "This is one small glass. Its step scatters from glass to glass by 0.6 to 1.2 V, depending on the layer, so only the mean of many is a prediction. A state's shares are as the DFT code divides it among the atoms, and another division would give other shares.", "zero_of_the_shifts": "The blank only adds HfO₂ to HfO₂, which should shift nothing, yet its vacuum step lies 0.26 ± 0.05 V from that of the stack with no layer, for an unknown cause. So the zero of these shifts is unsure by about that much, and those from the blank were mostly more negative than the measured ones.", "threshold_shift_of_all_cells_V": {"mean": -0.88, "standard_error": 0.081, "cells": 128, "mean_from_the_stack_with_no_layer": -0.615}, "r2SCAN": {"vacuum_step_hafnia_less_silica_eV": -1.349, "slab_gap_eV": 4.358, "highest_filled_state_shares": {"O": 0.94, "Si": 0.04, "Hf": 0.0, "Sc": 0.0, "Ba": 0.01}, "lowest_empty_state_shares": {"O": 0.45, "Si": 0.02, "Hf": 0.19, "Sc": 0.27, "Ba": 0.06}, "threshold_shift_V": -0.291, "largest_force_left_eV_per_angstrom": 0.095, "dopants": {"Ba": {"effective_coordination_number": 4.96, "oxygen_bond_angstrom": 2.666, "share_of_its_oxygens_on_Si": 0.56, "share_of_its_oxygens_on_Hf": 0.39}, "Sc": {"effective_coordination_number": 4.57, "oxygen_bond_angstrom": 2.057, "share_of_its_oxygens_on_Si": 0.19, "share_of_its_oxygens_on_Hf": 0.75}}, "Si_O_Si_bridges": 46, "oxygens_on_one_Si": 5, "O_O_bonds": 0}, "HSE06_on_that_structure": {"vacuum_step_hafnia_less_silica_eV": -1.454, "slab_gap_eV": 5.463}, "structure_from_the_learned_potentials": {"cell_angstrom": [10.5, 10.5, 29.0], "elements": "O O Si O Si O Si O O O O Si O Si O O Si O O O O O O Si O O O O Si O O O Si Si Si O O Si O O Si O Si O O Si Si O O Si O Si Si O Si Si O O O O O O O O O O O Si O O Si Si O O Hf Hf O O O Hf Hf O O O O Hf Hf O Hf O Hf Hf O O O O O O O Hf Hf O O O O O O O O O Hf Hf O O O Hf Hf O O Hf O Hf O O O O Hf O Hf Hf O Hf Hf O O O O O Hf O Hf O O O Sc O O O Ba O Ba O Ba Sc Sc O O O O O Sc Ba", "tags": "000011001110110101010000001100001000010110110011101011110100011001001010111221221112122122212111212211112111122112121222212221112221122212121221111111111111111111", "positions_angstrom": [[2.664, 7.051, 7.376], [5.564, 3.476, 7.848], [6.219, 0.589, 6.877], [2.446, 10.055, 8.787], [4.009, 2.716, 11.602], [5.331, 8.172, 11.83], [6.163, 3.412, 6.347], [1.375, 8.033, 5.343], [6.009, 9.503, 9.619], [6.946, 6.964, 10.031], [8.42, 10.096, 10.066], [8.824, 4.387, 7.165], [5.454, 2.884, 12.591], [6.879, 2.174, 12.023], [7.292, 1.156, 7.99], [1.217, 5.635, 10.925], [5.41, 6.345, 5.854], [4.283, 7.322, 9.599], [6.736, 7.254, 5.544], [0.408, 10.167, 10.164], [0.376, 8.959, 7.595], [8.032, 5.595, 7.845], [9.531, 3.603, 8.405], [0.558, 3.048, 8.427], [3.46, 4.846, 8.426], [6.916, 9.828, 6.143], [3.611, 1.211, 11.62], [6.632, 1.387, 10.636], [0.179, 8.973, 5.996], [4.008, 6.889, 5.159], [3.392, 2.081, 8.448], [5.607, 4.732, 5.53], [1.332, 4.039, 11.279], [7.649, 8.38, 6.335], [3.836, 6.4, 8.303], [9.908, 4.815, 6.024], [5.872, 1.86, 5.88], [9.631, 9.705, 11.049], [5.21, 6.528, 7.452], [1.3, 7.817, 9.86], [9.136, 4.351, 12.338], [7.77, 8.082, 7.945], [5.677, 7.993, 10.274], [9.627, 6.774, 9.239], [9.162, 8.438, 5.697], [3.307, 0.58, 7.825], [8.07, 6.818, 8.866], [7.931, 9.124, 14.349], [0.11, 3.606, 12.27], [0.934, 4.253, 5.919], [2.758, 3.72, 12.008], [4.21, 3.451, 8.711], [7.061, 0.28, 9.517], [7.31, 1.159, 13.248], [1.091, 9.182, 9.015], [8.445, 0.078, 13.784], [0.987, 2.714, 5.297], [4.619, 3.408, 10.264], [1.383, 4.032, 7.448], [1.86, 5.415, 5.286], [4.829, 0.07, 7.573], [1.171, 3.14, 9.916], [8.79, 4.689, 13.869], [2.594, 0.757, 6.37], [7.766, 3.491, 6.366], [7.992, 3.314, 11.775], [0.278, 0.039, 5.49], [2.464, 6.873, 5.756], [9.194, 0.635, 15.115], [0.528, 1.597, 7.679], [0.029, 6.77, 10.573], [1.073, 1.298, 6.149], [7.76, 3.873, 19.3], [2.532, 3.514, 19.931], [1.093, 3.689, 18.485], [2.595, 8.848, 23.42], [1.124, 8.851, 22.026], [10.274, 0.253, 20.212], [9.095, 8.859, 21.819], [2.596, 1.846, 23.419], [8.962, 5.473, 19.707], [7.545, 1.7, 18.082], [7.753, 0.012, 19.972], [1.449, 0.1, 23.84], [10.006, 9.237, 18.193], [2.596, 5.344, 23.417], [0.012, 3.598, 22.304], [2.423, 1.722, 18.095], [7.849, 5.35, 23.404], [3.894, 7.097, 23.79], [5.258, 7.099, 22.314], [3.688, 1.843, 19.74], [3.892, 0.098, 23.795], [10.201, 3.602, 20.182], [4.997, 1.731, 18.062], [7.778, 7.061, 19.499], [9.095, 1.849, 21.822], [4.5, 9.718, 17.887], [1.127, 5.347, 22.021], [5.256, 0.098, 22.317], [3.808, 5.216, 19.698], [1.554, 8.32, 13.638], [5.082, 0.088, 20.203], [10.449, 8.044, 16.077], [3.841, 8.852, 21.834], [4.125, 2.161, 15.426], [2.525, 0.166, 20.071], [5.091, 3.524, 20.136], [1.608, 10.43, 16.54], [6.371, 8.85, 22.021], [5.26, 3.598, 22.314], [1.081, 0.108, 18.616], [10.111, 5.278, 18.067], [6.373, 1.847, 22.027], [2.149, 5.636, 18.656], [0.014, 7.099, 22.303], [3.707, 8.972, 19.656], [9.146, 7.102, 23.772], [6.703, 0.097, 23.839], [7.848, 8.85, 23.406], [9.099, 5.351, 21.819], [6.21, 3.415, 18.082], [1.448, 3.599, 23.841], [9.144, 0.102, 23.782], [3.845, 1.846, 21.833], [3.742, 9.622, 15.209], [8.792, 8.751, 19.717], [10.336, 1.92, 18.202], [7.85, 1.848, 23.41], [0.01, 0.102, 22.307], [3.893, 3.594, 23.79], [6.357, 0.102, 18.506], [8.928, 1.87, 19.665], [6.373, 5.35, 22.02], [6.704, 3.602, 23.835], [1.451, 7.096, 23.835], [4.529, 7.118, 20.052], [9.144, 3.6, 23.775], [1.92, 8.674, 15.469], [3.845, 5.345, 21.833], [3.569, 0.681, 16.552], [1.127, 1.85, 22.025], [6.705, 7.101, 23.833], [1.562, 3.95, 16.575], [3.132, 5.171, 16.457], [6.708, 3.638, 16.188], [9.334, 5.741, 11.515], [9.464, 10.412, 12.5], [2.92, 9.387, 11.712], [7.45, 9.25, 17.547], [9.716, 7.138, 13.801], [9.87, 8.129, 11.417], [5.471, 7.838, 14.336], [0.819, 7.109, 18.004], [9.043, 9.475, 16.382], [10.301, 7.162, 20.101], [1.992, 8.629, 18.703], [2.383, 6.999, 16.403], [4.638, 4.776, 17.889], [4.433, 5.223, 14.929], [5.321, 3.521, 14.739], [9.372, 3.152, 15.818]]}, "structure_after_r2SCAN": {"cell_angstrom": [10.5, 10.5, 29.0], "elements": "O O Si O Si O Si O O O O Si O Si O O Si O O O O O O Si O O O O Si O O O Si Si Si O O Si O O Si O Si O O Si Si O O Si O Si Si O Si Si O O O O O O O O O O O Si O O Si Si O O Hf Hf O O O Hf Hf O O O O Hf Hf O Hf O Hf Hf O O O O O O O Hf Hf O O O O O O O O O Hf Hf O O O Hf Hf O O Hf O Hf O O O O Hf O Hf Hf O Hf Hf O O O O O Hf O Hf O O O Sc O O O Ba O Ba O Ba Sc Sc O O O O O Sc Ba", "tags": "000011001110110101010000001100001000010110110011101011110100011001001010111221221112122122212111212211112111122112121222212221112221122212121221111111111111111111", "positions_angstrom": [[2.664, 7.051, 7.376], [5.564, 3.476, 7.848], [6.219, 0.589, 6.877], [2.446, 10.055, 8.787], [4.05, 2.811, 11.626], [5.367, 8.222, 11.819], [6.163, 3.412, 6.347], [1.375, 8.033, 5.343], [6.013, 9.536, 9.627], [6.95, 6.968, 10.022], [8.425, 10.118, 10.05], [8.824, 4.387, 7.165], [5.518, 3.057, 12.532], [6.911, 2.305, 11.961], [7.292, 1.156, 7.99], [1.23, 5.68, 10.895], [5.41, 6.345, 5.854], [4.295, 7.335, 9.593], [6.736, 7.254, 5.544], [0.415, 10.225, 10.119], [0.376, 8.959, 7.595], [8.032, 5.595, 7.845], [9.531, 3.603, 8.405], [0.558, 3.048, 8.427], [3.46, 4.846, 8.426], [6.916, 9.828, 6.143], [3.702, 1.298, 11.69], [6.667, 1.458, 10.609], [0.179, 8.973, 5.996], [4.008, 6.889, 5.159], [3.392, 2.081, 8.448], [5.607, 4.732, 5.53], [1.338, 4.092, 11.268], [7.649, 8.38, 6.335], [3.836, 6.4, 8.303], [9.908, 4.815, 6.024], [5.872, 1.86, 5.88], [9.653, 9.775, 11.023], [5.21, 6.528, 7.452], [1.301, 7.854, 9.857], [9.146, 4.474, 12.313], [7.77, 8.082, 7.945], [5.694, 8.01, 10.266], [9.639, 6.809, 9.225], [9.162, 8.438, 5.697], [3.307, 0.58, 7.825], [8.08, 6.821, 8.862], [8.066, 9.349, 14.34], [0.119, 3.712, 12.292], [0.934, 4.253, 5.919], [2.767, 3.787, 11.995], [4.21, 3.451, 8.711], [7.069, 0.309, 9.518], [7.351, 1.314, 13.2], [1.082, 9.205, 9.006], [8.533, 0.288, 13.708], [0.987, 2.714, 5.297], [4.625, 3.452, 10.252], [1.383, 4.032, 7.448], [1.86, 5.415, 5.286], [4.829, 0.07, 7.573], [1.157, 3.155, 9.926], [8.75, 4.855, 13.816], [2.594, 0.757, 6.37], [7.766, 3.491, 6.366], [8.027, 3.442, 11.698], [0.278, 0.039, 5.49], [2.464, 6.873, 5.756], [9.308, 0.924, 14.986], [0.528, 1.597, 7.679], [0.037, 6.829, 10.567], [1.073, 1.298, 6.149], [7.975, 4.482, 19.166], [2.75, 4.126, 19.756], [1.285, 4.312, 18.344], [2.801, 9.482, 23.277], [1.331, 9.485, 21.884], [10.478, 0.866, 20.068], [9.302, 9.494, 21.676], [2.803, 2.48, 23.277], [9.16, 6.085, 19.582], [7.787, 2.296, 17.944], [7.95, 0.645, 19.866], [1.656, 0.734, 23.698], [10.186, 9.852, 18.056], [2.802, 5.978, 23.275], [0.219, 4.232, 22.162], [2.643, 2.269, 17.939], [8.056, 5.984, 23.261], [4.1, 7.731, 23.647], [5.465, 7.733, 22.171], [3.893, 2.448, 19.587], [4.099, 0.732, 23.652], [10.414, 4.228, 20.051], [5.22, 2.352, 17.937], [7.977, 7.665, 19.396], [9.302, 2.483, 21.679], [4.704, 10.334, 17.744], [1.334, 5.981, 21.878], [5.463, 0.733, 22.174], [4.038, 5.831, 19.544], [1.582, 8.741, 13.546], [5.285, 0.707, 20.06], [10.634, 8.454, 16.033], [4.048, 9.487, 21.691], [4.35, 2.669, 15.294], [2.725, 0.772, 19.94], [5.299, 4.15, 19.993], [1.751, 10.992, 16.387], [6.577, 9.484, 21.878], [5.466, 4.232, 22.171], [1.283, 0.696, 18.479], [10.328, 5.887, 17.954], [6.58, 2.481, 21.885], [2.391, 6.232, 18.48], [0.221, 7.733, 22.16], [3.911, 9.59, 19.516], [9.352, 7.736, 23.629], [6.909, 0.731, 23.696], [8.055, 9.484, 23.263], [9.305, 5.985, 21.676], [6.421, 4.019, 17.947], [1.655, 4.233, 23.698], [9.351, 0.736, 23.64], [4.052, 2.48, 21.691], [3.856, 10.124, 15.059], [8.976, 9.369, 19.584], [10.558, 2.539, 18.089], [8.057, 2.482, 23.267], [0.217, 0.736, 22.164], [4.1, 4.228, 23.647], [6.568, 0.728, 18.396], [9.141, 2.486, 19.539], [6.58, 5.984, 21.877], [6.91, 4.236, 23.692], [1.658, 7.73, 23.692], [4.732, 7.74, 19.912], [9.35, 4.234, 23.632], [2.041, 9.21, 15.326], [4.051, 5.979, 21.691], [3.736, 1.194, 16.391], [1.333, 2.484, 21.882], [6.911, 7.735, 23.691], [1.741, 4.53, 16.431], [3.34, 5.717, 16.317], [6.906, 4.153, 16.059], [9.37, 5.858, 11.507], [9.515, 10.573, 12.422], [3.006, 9.483, 11.576], [7.614, 9.784, 17.529], [9.899, 7.282, 13.846], [9.889, 8.21, 11.418], [5.536, 8.197, 14.352], [1.031, 7.679, 17.895], [9.164, 9.832, 16.289], [10.505, 7.785, 19.953], [2.206, 9.228, 18.562], [2.654, 7.57, 16.218], [4.891, 5.421, 17.739], [4.638, 5.682, 14.792], [5.56, 3.995, 14.588], [9.546, 3.398, 15.727]]}, "run_times": ["melt and quench of 2 cells with the learned potential PET-MAD, 64 runs (162 atoms): 1,989 to 7,762 s each on 4 vCPUs (AMD EPYC, Intel Xeon).", "r²SCAN relaxation, 128 runs (162 atoms): 109 to 644 s each on 16 vCPUs (AMD EPYC, Intel Xeon).", "HSE06 single point, 4 runs (162 atoms): 524 to 730 s each on 16 vCPUs (AMD EPYC)."]}